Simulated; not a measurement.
{"material": "amorphous SiO₂/largely crystalline HfO₂ with an oxide layer of Mo, at 3.6×10¹⁴ cations/cm²", "family": "thinner and thicker dipole layers between amorphous silica and largely crystalline hafnia", "design": {"dopant": "Mo", "codopant": null, "share": 50, "cations": 4}, "added_cations_1e14_per_cm2": {"Mo": 3.63}, "method": "Learned potentials made this structure. NEP89 quenched the two films, and PET-MAD relaxed them, and then, with every mass set to 25 u, melted the middle of the stack at 5000 K, held it at 3200 K for 4.5 ps, cooled it to 1400 K in 9 ps and then to 100 K, and relaxed it. r²SCAN at 500 eV (PAW, Γ point, dipole correction) then relaxed it for up to 12 steps, towards 0.12 eV/Å. Atoms tagged 0 stayed where the potentials put them, and those tagged 2 moved as one body. The undoped stacks' and crystalline oxides' values were calculated beforehand in the DFT code, with the same PAW files. A threshold shift is the vacuum step of a blank, which is the same stack with a layer of HfO₂, less this stack's. The blank's layer has as many cations as this one. What HSE06 adds to the blank is taken from a blank with eight. No cell was tested for whether bonds still join the silica to the hafnia.", "check_against_measurements": "At this dose the method failed its check. With La, Al and Y, mean shifts from the blank were 0.165 V off, where predicting no shift gives 0.166, though the three came out in the measured order. From the stack with no layer, which wasn't the check's zero, they were 0.05 V off. The measured values were interpolated or scaled from other doses, and the other elements and quantities are unchecked at this one. No measured shift was compared for Mo.", "limits": "There is no silicon channel, gate metal or fixed charge, and the layer was put at the interface by hand. The potentials have no explicit long-range electrostatics. PET-MAD's energies favour large dipoles more than r²SCAN's do, so it probably exaggerates differences between layers. The slab's free faces can set its gap. The melt's height is fixed by an assumed volume for each oxide, which the added thickness mostly repeats.", "note": "This is one small glass. Its step scatters from glass to glass by 0.6 to 1.2 V, depending on the layer, so only the mean of many is a prediction. A state's shares are as the DFT code divides it among the atoms, and another division would give other shares.", "zero_of_the_shifts": "The blank only adds HfO₂ to HfO₂, which should shift nothing, yet its vacuum step lies 0.21 ± 0.05 V from that of the stack with no layer, for an unknown cause. So the zero of these shifts is unsure by about that much, and those from the blank were mostly more negative than the measured ones. This layer's mean shift is negative from the blank and positive from the stack with no layer, so the calculation doesn't show which way it moves a threshold.", "r2SCAN": {"vacuum_step_hafnia_less_silica_eV": -0.601, "slab_gap_eV": 2.268, "highest_filled_state_shares": {"O": 0.95, "Si": 0.0, "Hf": 0.05, "Mo": 0.0}, "lowest_empty_state_shares": {"O": 0.41, "Si": 0.02, "Hf": 0.01, "Mo": 0.56}, "threshold_shift_V": -0.862, "largest_force_left_eV_per_angstrom": 0.081, "dopants": {"Mo": {"effective_coordination_number": 3.94, "oxygen_bond_angstrom": 1.775, "share_of_its_oxygens_on_Si": 0.18, "share_of_its_oxygens_on_Hf": 0.65}}, "Si_O_Si_bridges": 44, "oxygens_on_one_Si": 8, "O_O_bonds": 0}, "structure_from_the_learned_potentials": {"cell_angstrom": [10.5, 10.5, 29.0], "elements": "O Si O Si O O Si Si O Si O Si O O O O Si O O O O Si Si O O O Si O O O O O Si O O O O Si O O O O Si O O Si Si Si O O O Si O O Si O O O O O O Si Si O O O O O Si Si Si Si O O O O O Hf O Hf O Hf O O O O Hf O O O Hf O O O Hf Hf O O O O O Hf O O O Hf O O O O O Hf Hf Hf Hf Hf Hf O O Hf O O O O Hf Hf O Hf O O Hf O Hf O O O O Hf Hf Hf O O O O Mo O O O O O Mo O Mo O O Mo O O O O", "tags": "1100011110000011101010000110011010101000100101000000110010011111111111001212111211112212122112111112212212221221121221222122121222221111221212111111111111111111", "positions_angstrom": [[1.074, 3.114, 14.628], [6.812, 2.356, 11.434], [5.775, 4.204, 5.744], [0.482, 7.724, 6.387], [7.397, 4.171, 7.754], [2.724, 3.895, 10.263], [5.493, 10.277, 11.256], [4.606, 8.873, 13.924], [6.596, 3.654, 12.352], [7.151, 4.893, 6.307], [1.87, 5.605, 8.622], [2.647, 4.184, 8.633], [4.549, 8.046, 6.645], [10.038, 4.964, 7.618], [6.878, 2.66, 9.838], [6.13, 5.828, 11.184], [5.95, 6.958, 10.082], [0.224, 9.252, 5.843], [7.422, 7.695, 9.981], [6.677, 8.81, 7.758], [5.661, 1.297, 11.781], [1.114, 0.074, 6.295], [10.056, 5.0, 5.987], [2.691, 8.866, 8.548], [0.391, 0.531, 7.664], [0.741, 4.566, 12.055], [2.341, 4.529, 11.725], [0.072, 7.45, 7.963], [1.223, 1.496, 5.514], [10.182, 5.999, 10.115], [9.001, 6.587, 15.134], [8.544, 4.627, 5.483], [3.339, 8.822, 10.055], [0.797, 4.043, 5.507], [2.999, 3.616, 12.898], [3.434, 2.932, 5.798], [6.706, 10.075, 10.146], [5.918, 7.465, 7.276], [4.088, 4.281, 7.897], [10.306, 6.548, 5.505], [3.204, 8.215, 13.431], [8.363, 1.619, 7.848], [0.286, 5.98, 8.643], [9.647, 3.44, 10.463], [2.669, 10.062, 6.349], [7.042, 5.214, 12.389], [9.507, 0.617, 8.471], [7.537, 9.067, 9.104], [5.611, 6.534, 8.568], [2.092, 7.518, 6.335], [8.942, 9.605, 8.576], [4.738, 3.371, 6.701], [8.253, 1.706, 11.854], [9.967, 0.951, 9.96], [7.131, 2.637, 8.238], [1.788, 3.089, 7.76], [8.649, 5.295, 12.081], [5.706, 2.26, 7.471], [6.842, 6.506, 6.339], [7.634, 3.25, 18.718], [4.032, 10.228, 10.505], [9.647, 1.966, 11.116], [2.192, 7.531, 12.4], [4.599, 7.825, 10.386], [2.753, 6.081, 11.933], [5.487, 9.312, 12.604], [4.268, 10.117, 14.873], [2.106, 8.426, 11.045], [2.676, 3.678, 14.497], [9.899, 4.857, 11.208], [1.808, 2.898, 6.123], [3.081, 8.616, 6.983], [9.409, 1.164, 17.064], [2.085, 9.012, 23.513], [8.977, 0.519, 19.631], [5.586, 9.009, 23.509], [5.484, 0.126, 19.864], [7.533, 6.654, 19.4], [8.523, 8.246, 18.902], [3.836, 2.612, 23.075], [0.765, 7.51, 13.231], [3.463, 1.494, 19.318], [5.146, 7.645, 14.896], [1.86, 1.265, 17.514], [3.838, 4.082, 21.684], [7.338, 4.08, 21.693], [5.84, 4.233, 17.792], [2.094, 6.568, 23.458], [1.981, 7.754, 16.452], [0.335, 4.084, 21.697], [7.335, 2.607, 23.08], [9.507, 3.981, 16.149], [5.697, 5.292, 19.729], [9.085, 6.568, 23.465], [4.043, 6.543, 19.35], [0.475, 1.204, 19.059], [4.135, 0.176, 17.666], [7.261, 5.804, 17.562], [0.261, 9.489, 18.155], [2.089, 3.76, 23.505], [7.34, 1.355, 21.494], [8.691, 9.632, 17.509], [3.844, 6.61, 21.499], [0.328, 1.358, 21.499], [2.251, 5.402, 19.913], [5.588, 5.199, 21.981], [0.333, 9.33, 21.699], [7.339, 6.608, 21.502], [9.108, 5.342, 19.912], [3.834, 9.33, 21.692], [9.084, 3.759, 23.513], [0.478, 4.619, 19.436], [3.121, 0.784, 16.034], [3.837, 7.861, 23.086], [3.811, 6.385, 16.09], [0.335, 7.863, 23.093], [9.086, 5.2, 21.989], [2.061, 0.14, 19.907], [5.587, 1.316, 23.445], [7.336, 7.86, 23.089], [3.835, 1.355, 21.493], [7.028, 0.253, 17.821], [7.338, 9.327, 21.695], [5.587, 6.566, 23.459], [6.91, 6.659, 15.633], [0.334, 2.612, 23.083], [10.136, 3.062, 18.539], [5.587, 10.444, 21.976], [0.338, 6.61, 21.507], [9.084, 9.011, 23.517], [2.084, 10.447, 21.982], [5.583, 3.758, 23.506], [5.563, 9.272, 18.098], [2.39, 7.963, 19.225], [8.639, 8.617, 13.314], [1.879, 2.758, 19.602], [2.084, 1.32, 23.45], [9.084, 10.447, 21.983], [7.033, 1.443, 19.444], [2.089, 5.2, 21.983], [0.361, 6.333, 18.17], [9.082, 1.317, 23.456], [9.294, 1.332, 14.486], [1.459, 0.32, 14.687], [1.158, 7.919, 18.006], [7.065, 8.502, 16.681], [5.47, 5.265, 15.933], [3.898, 5.203, 17.804], [6.851, 5.958, 13.759], [2.643, 5.176, 15.023], [9.791, 7.95, 14.342], [0.362, 1.69, 12.201], [0.387, 1.562, 14.027], [7.003, 3.0, 16.41], [5.765, 7.86, 19.542], [8.675, 2.852, 17.077], [9.83, 9.062, 15.742], [5.163, 2.576, 18.827], [3.521, 2.593, 15.336], [4.347, 7.713, 17.543]]}, "structure_after_r2SCAN": {"cell_angstrom": [10.5, 10.5, 29.0], "elements": "O Si O Si O O Si Si O Si O Si O O O O Si O O O O Si Si O O O Si O O O O O Si O O O O Si O O O O Si O O Si Si Si O O O Si O O Si O O O O O O Si Si O O O O O Si Si Si Si O O O O O Hf O Hf O Hf O O O O Hf O O O Hf O O O Hf Hf O O O O O Hf O O O Hf O O O O O Hf Hf Hf Hf Hf Hf O O Hf O O O O Hf Hf O Hf O O Hf O Hf O O O O Hf Hf Hf O O O O Mo O O O O O Mo O Mo O O Mo O O O O", "tags": "1100011110000011101010000110011010101000100101000000110010011111111111001212111211112212122112111112212212221221121221222122121222221111221212111111111111111111", "positions_angstrom": [[1.284, 3.284, 14.58], [6.866, 2.411, 11.444], [5.775, 4.204, 5.744], [0.482, 7.724, 6.387], [7.397, 4.171, 7.754], [2.744, 3.881, 10.242], [5.544, 10.348, 11.192], [4.736, 8.949, 13.832], [6.628, 3.698, 12.369], [7.151, 4.893, 6.307], [1.87, 5.605, 8.622], [2.647, 4.184, 8.633], [4.549, 8.046, 6.645], [10.038, 4.964, 7.618], [6.923, 2.701, 9.84], [6.147, 5.834, 11.167], [5.951, 6.971, 10.08], [0.224, 9.252, 5.843], [7.419, 7.712, 9.989], [6.677, 8.81, 7.758], [5.704, 1.352, 11.751], [1.114, 0.074, 6.295], [10.056, 5.0, 5.987], [2.691, 8.866, 8.548], [0.391, 0.531, 7.664], [0.813, 4.609, 12.051], [2.406, 4.573, 11.683], [0.072, 7.45, 7.963], [1.223, 1.496, 5.514], [10.2, 6.018, 10.116], [9.164, 6.733, 15.015], [8.544, 4.627, 5.483], [3.379, 8.884, 10.032], [0.797, 4.043, 5.507], [3.145, 3.707, 12.831], [3.434, 2.932, 5.798], [6.746, 10.135, 10.088], [5.918, 7.465, 7.276], [4.088, 4.281, 7.897], [10.306, 6.548, 5.505], [3.377, 8.178, 13.379], [8.363, 1.619, 7.848], [0.286, 5.98, 8.643], [9.759, 3.442, 10.432], [2.669, 10.062, 6.349], [7.095, 5.255, 12.368], [9.507, 0.617, 8.471], [7.537, 9.067, 9.104], [5.611, 6.534, 8.568], [2.092, 7.518, 6.335], [8.942, 9.605, 8.576], [4.738, 3.371, 6.701], [8.314, 1.774, 11.863], [9.965, 0.932, 9.964], [7.131, 2.637, 8.238], [1.788, 3.089, 7.76], [8.698, 5.256, 12.049], [5.706, 2.26, 7.471], [6.842, 6.506, 6.339], [7.932, 3.445, 18.614], [4.092, 10.293, 10.426], [9.712, 1.979, 11.111], [2.318, 7.571, 12.351], [4.62, 7.868, 10.359], [2.814, 6.132, 11.8], [5.594, 9.349, 12.494], [4.358, 10.231, 14.699], [2.17, 8.536, 11.056], [2.889, 3.812, 14.44], [9.967, 4.856, 11.198], [1.808, 2.898, 6.123], [3.081, 8.616, 6.983], [9.728, 1.35, 16.976], [2.404, 9.218, 23.392], [9.28, 0.692, 19.525], [5.904, 9.215, 23.388], [5.786, 0.325, 19.738], [7.843, 6.845, 19.286], [8.843, 8.422, 18.758], [4.155, 2.818, 22.954], [0.904, 7.542, 13.175], [3.763, 1.687, 19.204], [5.362, 7.814, 14.835], [2.112, 1.454, 17.397], [4.157, 4.288, 21.564], [7.656, 4.286, 21.572], [6.132, 4.414, 17.691], [2.413, 6.774, 23.337], [2.275, 7.929, 16.335], [0.654, 4.29, 21.576], [7.654, 2.813, 22.959], [9.845, 4.224, 16.114], [6.001, 5.487, 19.61], [9.404, 6.774, 23.344], [4.334, 6.732, 19.244], [0.765, 1.386, 18.962], [4.416, 0.353, 17.526], [7.53, 6.001, 17.452], [0.558, 9.686, 18.004], [2.408, 3.966, 23.384], [7.658, 1.561, 21.373], [8.982, 9.83, 17.391], [4.162, 6.816, 21.378], [0.647, 1.564, 21.378], [2.556, 5.61, 19.795], [5.907, 5.405, 21.86], [0.652, 9.536, 21.579], [7.657, 6.814, 21.382], [9.42, 5.545, 19.79], [4.153, 9.536, 21.572], [9.402, 3.965, 23.392], [0.79, 4.809, 19.322], [3.332, 0.923, 15.936], [4.156, 8.067, 22.965], [4.045, 6.539, 16.018], [0.654, 8.069, 22.972], [9.404, 5.406, 21.868], [2.375, 0.329, 19.779], [5.906, 1.522, 23.324], [7.654, 8.066, 22.968], [4.153, 1.561, 21.373], [7.327, 0.44, 17.712], [7.656, 9.533, 21.574], [5.906, 6.772, 23.338], [7.122, 6.841, 15.553], [0.653, 2.818, 22.962], [10.417, 3.239, 18.469], [5.905, 10.65, 21.855], [0.656, 6.816, 21.387], [9.402, 9.217, 23.396], [2.403, 10.653, 21.861], [5.902, 3.964, 23.385], [5.856, 9.46, 17.989], [2.661, 8.147, 19.086], [8.821, 8.776, 13.18], [2.191, 2.953, 19.475], [2.402, 1.526, 23.329], [9.403, 10.653, 21.862], [7.334, 1.638, 19.327], [2.407, 5.406, 21.862], [0.656, 6.495, 18.028], [9.4, 1.523, 23.335], [9.444, 1.63, 14.491], [1.598, 0.489, 14.652], [1.427, 8.095, 17.877], [7.33, 8.698, 16.563], [5.715, 5.42, 15.85], [4.154, 5.382, 17.713], [6.973, 6.1, 13.681], [2.891, 5.317, 14.937], [9.95, 8.091, 14.226], [0.454, 1.732, 12.165], [0.545, 1.748, 14.001], [7.343, 3.218, 16.302], [6.079, 8.057, 19.429], [9.003, 3.056, 16.989], [10.057, 9.221, 15.602], [5.466, 2.751, 18.689], [3.759, 2.73, 15.246], [4.645, 7.879, 17.446]]}, "run_times": ["melt and quench of 2 cells with the learned potential PET-MAD, 64 runs (160 atoms): 2,015 to 5,347 s each on 4 vCPUs (AMD EPYC, Intel Xeon).", "r²SCAN relaxation, 128 runs (160 atoms): 120 to 696 s each on 16 vCPUs (AMD EPYC, Intel Xeon).", "HSE06 single point, 4 runs (160 atoms): 704 to 788 s each on 16 vCPUs (AMD EPYC, Intel Xeon)."]}